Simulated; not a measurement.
{"formula": "Fe3Al2Si", "space_group": "P-3m1", "property": "magnetocrystalline anisotropy and orbital moments", "method": {"name": "r²SCAN with spin–orbit coupling, in the projected form, by second variation, summed by tetrahedra, without the spins' canting", "program": "dft", "known_error": "On 20 ferromagnetic metals in our tests, given their measured structures and orders, it had the measured easy direction for 16 and the anisotropy constant within a factor of two for 10, but another order can reverse its sign. r²SCAN has no unique form for spins that can tilt. On 60 random magnets with small cells, in the DFT code but with smearing, older PAW data and coarser k-meshes, the spin–orbit part in its multicollinear form, which we trust less, differed from the projected form's by a median of 21%, and had the other sign for 6."}, "notes": ["The anisotropy is for 0 K, and includes the dipolar energy. We haven't tested the orbital moments against measurements.", "The remaining notes are on the crystal's structure and ground state.", "r²SCAN puts the magnetic metals Cr, Fe and Co too low in energy beside many of their compounds, so one that has been made can seem unstable, most of all where that element is among its competing phases.", "r²SCAN can give a metal moments that are too large, or that the real one lacks, and can choose the wrong order."], "caution": "The crystal's structure or ground state is in some doubt; see the notes after the results.", "structure": {"cell": {"a": 3.974, "c": 4.907}, "sites": [["Fe", "1a", 0, 0, 0], ["Fe", "2d", "1/3", "2/3", 0.3474], ["Al", "2d", "1/3", "2/3", 0.8432], ["Si", "1b", 0, 0, 0.5]], "relaxed_in": "r²SCAN", "starting_structure": "a calculated one from the Alexandria database"}, "values": {"anisotropy_constant_MJ_per_m3": 1.19, "anisotropy_energy_meV_per_magnetic_atom": 0.17, "easy_axis": "[0.50 1 0.48]", "direction_is_clear_of_the_k_point_error": true, "orbital_moments_μB": {"spins along [0.50 1 0.48]": {"Fe1": 0.028, "Fe2": 0.047}, "spins along [−0.48 −0.97 1]": {"Fe1": 0.01, "Fe2": 0.017}}}, "ground_state": {"method": "r²SCAN", "program": "dft", "energy_above_hull_meV_per_atom": 66, "magnetic_order": "antiferromagnetic", "kind_of_order_is_decided_in_this_method": false}, "notes_on_the_results": {"notes": ["In the calculated order, spins are opposed in 2/3 of the Fe2–Fe2 pairs at 2.74 Å and in 2/3 of the Fe1–Fe2 pairs at 2.86 Å. An element's sites are numbered as they come in the structure. The real crystal's pattern can be another.", "Spin–orbit coupling is added to the collinear state by second variation. In r²SCAN the spin moments within atomic spheres are Fe1 ±0.58, Fe2 ±1.15 μB.", "The easiest direction is [0.50 1 0.48]. Spins along [−0.48 −0.97 1] cost 0.165 meV per magnetic atom more, and along a, the hardest, 0.170. The barrier between the first two is K = 1.19 MJ/m³, to within about 0.03 from the k-points and how they are summed. The order has less symmetry than the crystal, and this is for the domain whose spins are reversed by the shortest step along [110] and kept by that along a.", "In meV per magnetic atom, the energy along [−0.48 −0.97 1] less that along [0.50 1 0.48] is made of +0.151 from spin–orbit coupling in second variation with smearing, +0.007 from removing the smearing and +0.007 from the dipolar fields between the atoms (without a sample's shape). Half the change in each element's spin–orbit energy is Fe +0.148, Al +0.001, Si +0.000. That splits what two elements cause together equally between them, and would add up to the first part if second order were exact.", "Orbital moments are means over a site's atoms, projected on orthogonalised (Löwdin) atomic orbitals, in second variation, and positive where parallel to the atom's spin.", "The dipolar part is summed over the spin density of the run without spin–orbit coupling. It leaves out each atom's field on itself, taking an atom to be all the points that lie nearest to it. With touching spheres as the atoms, it would be +0.006 meV per magnetic atom, in place of +0.007.", "In its projected form, r²SCAN sees the spin density only along the direction that is being tested, so a tilt of the spins away from that direction has no exchange field. Symmetry lets the spins cant when they lie along some of these directions. The projected form leaves out the energy of that canting, which can exceed the whole anisotropy, and reverse its sign.", "The finest k-mesh has 2,400 points. The directions' energies are summed on it by tetrahedra, which have no smearing but converge more slowly with the k-mesh. The density, the spin and orbital moments and the elements' shares have a Gaussian smearing of 0.1 eV. The PAW data and the cutoff, of 561 eV, are the defaults of the DFT code.", "The remaining notes are on the crystal's structure and ground state.", "The magnetic order is undecided, since the lowest states are too close to rank with confidence.", "In its magnetic order, a distortion strains the crystal by up to 1.7% and shifts atoms by up to 0.05 Å, which is averaged out in the structure that is given."]}, "run_times": {"this_property": ["r²SCAN single point (12 atoms, 300 k-points, spin-polarised): 57 s on 4 vCPUs (Intel Xeon).", "NumPy and SciPy, dipolar sum over the spin density: 8 s on 4 vCPUs (Intel Xeon).", "r²SCAN single point with force-theorem magnetic anisotropy, continued from the converged state (12 atoms, 300 k-points, 2,400-point k-mesh for the non-self-consistent bands, spin-polarised): 14 min on 4 vCPUs (Intel Xeon).", "Together these used 61 vCPU-minutes."]}}